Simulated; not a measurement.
{"film": "amorphous In–Ga–Zn oxide (In:Ga:Zn = 1:3:6)", "defect": "an oxygen vacancy", "method": "Plane-wave PAW DFT in VASP 6.6.1, with the potentials In_d, Ga_d_GW, Zn, O and H, at 450 eV, in a periodic amorphous cell of about 72 metal atoms, made self-consistent at the one k-point (¼, ¼, ¼). Each run begins with a rough one in PBEsol, which in a charged cell gives a BRMIX warning, as it starts from neutral atoms. Every run is a single point at a structure that r²SCAN relaxed in our DFT code, in a cell that a learned potential had quenched. A defect's structure is a minimum from a search about one site. It needn't be the lowest there, nor its charge the stable one. The cell has one defect for about 100 O, and a uniform background cancels any charge. Its O are matched to the perfect film's by the least movement, which also names any vacant site, and a distance from the defect is from the nearest of that site and its H. r²SCAN and LAK are meta-GGAs, and HSE06 is a screened hybrid. A quadrupole coupling, as NMR sees it, is C_Q = eQV_zz/h, where V_zz is the largest principal value in size of the electric field gradient at the nucleus, with the atoms at rest and no spin. η is that tensor's asymmetry, from 0 to 1, and near 1 the sign of C_Q means little. Q is 2.85783 for ²H, −25.58 for ¹⁷O, 772 for ¹¹⁵In, 107 for ⁷¹Ga and 122 for ⁶⁷Zn, in mb (Pyykkö, Mol. Phys. 116, 1328, 2018), the last good to 8%. The cores are frozen, so their polarisation is left out. The atoms described are any H, any hydroxyl's O, the nearest metal to any H on metal and, where electrons are trapped, the nearby metal or pair of metals whose spheres gain most s electrons in r²SCAN. Beside an H, those must also match the metals that hold the electrons in our DFT code. If that leaves no O or no metal, the most changed one is added, which is that within 4 Å whose 1s level the defect moves most, up or down. In, Ga and Zn count as bonded to O within 2.65, 2.35 and 2.5 Å, and to H within 2.45, 2.2 and 2.25, and H to O within 1.3.", "film's_making": "The film is modelled by 8 cubic, periodic and stoichiometric cells of 154 atoms, with no surface and no hydrogen of their own. A learned potential cooled each from a melt, at 10 K/ps from 1,900 to 700 K, at no pressure. r²SCAN relaxed the cells to zero pressure, though a cube keeps a shear stress of about 1 GPa, and aged them: it put a vacancy (neutral, and +2) or a proton at each O, or a hydride beside each metal atom, relaxed, undid that and relaxed again, and kept any form that was over 0.04 eV lower with no O–O or metal–metal bond. A wider search can still find lower ones. A sputtered or ALD film isn't made so, and its structure may differ.", "known_errors": "Against PySCF's r²SCAN with all electrons in 11 small molecules, the gradients at In, Ga and Zn were on average 10 to 12% too small with the usual potentials, and 2 to 4% with semicore ones, which free the next s and p shells. With either they were about 4% too small at O, and 3% too large at H. In four cells of amorphous InGaZnO₄, semicore potentials raised In's by 10%, Ga's by 9% and Zn's by 4%. No value here is corrected for that. In five defects' cells with the usual potentials, a cutoff of 600 eV or four k-points moved an element's in r²SCAN by under 1% on average. No larger cell was tried, and no second code has repeated a film.", "lab_check": "Against seven measured couplings of Zn, Ga and O in crystalline oxides and hydroxides, r²SCAN's median miss was 20%, which misses our bar of 15%, LAK's 20% and HSE06's 18%. r²SCAN's were 20 to 26% too small at three Ga, 43% at the one Zn, and up to 17% too large at three O. With semicore potentials, which we tried afterwards, its median miss was 18%. We found none at In or H, or in a film.", "series": "Quadrupole couplings: oxygen vacancies in amorphous In–Ga–Zn oxide (In:Ga:Zn = 1:3:6)", "cell": {"name": "cell 4, site 108, from a later search", "atoms_with_no_defect": "In7 Ga21 Zn42 O84", "side_Å": 12.47, "film's_density_g/cm³": 5.44}, "charge": "0", "metals_about_the_vacant_site_in_the_perfect_film": "InGa2Zn", "atoms_within_4_Å_of_the_defect_or_described_below,_by_their_numbers_in_this_cell,_xyz_in_Å": "the vacant site: 0.00 0.00 0.00; Ga 12: 0.46 0.57 -1.50; Ga 20: 0.56 -1.57 -0.18; Zn 37: -1.75 0.11 0.19; O 126: 1.24 1.98 -0.59; In 0: 1.07 1.97 1.57; O 73: -0.32 -2.62 1.06; O 82: -2.29 1.70 -0.85; O 103: 2.45 -1.66 -0.35; O 147: -1.04 0.17 -2.79; O 97: 1.97 0.24 2.23; O 135: -2.49 -1.50 -0.72; O 93: -0.01 -2.43 -1.76; O 124: -2.51 0.25 1.91; Ga 21: -1.51 -1.58 -2.33; O 114: 1.63 0.13 -2.86; Zn 32: -1.21 0.30 3.35; Zn 57: 3.24 -0.89 1.39; O 122: -0.34 1.96 3.16; Zn 35: -1.42 3.44 -0.36; O 139: -0.25 3.63 1.20; Zn 54: -2.07 -3.27 0.16", "about_this_form": ["The perfect film here is a lower form of the cell, to which the search for this defect led."], "nuclei": [{"nucleus": "¹⁷O of atom 126", "is": "the most changed O within 4 Å", "neighbours_(and_how_many_O_each_metal_has)": "Ga at 1.85 Å (3 O), Zn at 1.99 Å (4 O), In at 2.17 Å (5 O)", "from_the_defect_Å": 2.41, "in_the_perfect_film": "Ga at 1.83 Å (4 O), Zn at 1.96 Å (4 O), In at 2.24 Å (6 O)", "moved_from_there_Å": 0.28, "in_the_perfect_film_in_r²SCAN": {"C_Q_MHz": -4.28, "η": 0.8}, "C_Q_MHz": {"r²SCAN": 4.55, "LAK": 4.3, "HSE06": 4.77}, "η": {"r²SCAN": 0.72, "LAK": 0.77, "HSE06": 0.69}}, {"nucleus": "⁷¹Ga of atom 20", "is": "a metal with a share of the trapped electrons", "neighbours": "O at 1.86, 1.89 and 1.90 Å; nearest metal Ga at 2.51 Å", "from_the_defect_Å": 1.67, "in_the_perfect_film": "O at 1.83, 1.85, 1.86 and 1.87 Å; nearest metal Ga at 2.98 Å", "moved_from_there_Å": 0.22, "s_electrons_gained_in_r²SCAN": 0.07, "in_the_perfect_film_in_r²SCAN": {"C_Q_MHz": -13.4, "η": 0.22}, "C_Q_MHz": {"r²SCAN": -10.4, "LAK": -10.5, "HSE06": -10.6}, "η": {"r²SCAN": 0.62, "LAK": 0.75, "HSE06": 0.67}}, {"nucleus": "⁷¹Ga of atom 12", "is": "a metal with a share of the trapped electrons", "neighbours": "O at 1.84, 1.85 and 2.02 Å; nearest metal Ga at 2.51 Å", "from_the_defect_Å": 1.67, "in_the_perfect_film": "O at 1.83, 1.83, 1.91 and 1.96 Å; nearest metal Zn at 2.80 Å", "moved_from_there_Å": 0.28, "s_electrons_gained_in_r²SCAN": 0.06, "in_the_perfect_film_in_r²SCAN": {"C_Q_MHz": 32.2, "η": 0.5}, "C_Q_MHz": {"r²SCAN": 29.7, "LAK": 30.0, "HSE06": 30.9}, "η": {"r²SCAN": 0.25, "LAK": 0.22, "HSE06": 0.25}}], "other_atoms_within_4_Å": {"columns": "the atom (and its neighbours), its distance from the defect in Å, C_Q in MHz in the perfect film in r²SCAN, the same here in r²SCAN, LAK and HSE06, and η here in r²SCAN", "rows": ["Zn 37 (3 O, was 4 O) 1.76 -16.9 23.0 22.9 23.1 0.49", "In 0 (5 O, was 6 O) 2.74 309 275 272 290 0.66", "O 73 (GaZn3) 2.85 -3.21 -2.84 -2.67 -2.98 0.71", "O 82 (Zn4) 2.98 1.42 1.81 1.75 1.83 0.63", "O 103 (In2GaZn) 2.98 -2.76 2.45 -2.31 2.64 0.98", "O 147 (Ga2Zn2) 2.99 -3.42 2.84 2.78 2.90 0.94", "O 97 (InZn2) 2.99 -3.56 -3.44 -3.18 -3.68 0.93", "O 135 (InGaZn2) 2.99 2.19 1.35 1.34 1.35 0.59", "O 93 (Ga2Zn) 3.00 5.25 4.97 4.67 5.14 0.26", "O 124 (GaZn2) 3.16 5.23 5.38 5.08 5.57 0.82", "Ga 21 (4 O) 3.20 -6.2 8.4 8.4 8.8 0.76", "O 114 (InGaZn) 3.29 6.30 5.88 5.53 6.10 0.37", "Zn 32 (4 O) 3.57 40.9 42.2 42.7 42.7 0.59", "Zn 57 (4 O) 3.63 34.3 33.5 34.1 34.0 0.58", "O 122 (InZn3) 3.74 1.65 1.67 1.57 1.78 0.77", "Zn 35 (4 O) 3.74 16.0 15.5 15.8 15.7 0.74", "O 139 (InGaZn2) 3.83 -3.28 -3.19 -3.14 -3.24 0.79", "Zn 54 (4 O) 3.87 21.7 22.9 23.3 23.3 0.57"]}, "run_times": ["r²SCAN ground state, with core levels and field gradients, in VASP, 2 runs (153 to 154 atoms): 673 to 873 s each on 16 vCPUs (AMD EPYC).", "LAK ground state, with core levels and field gradients, in VASP (153 atoms): 563 s on 16 vCPUs (Intel Xeon).", "HSE06 ground state, with core levels and field gradients, in VASP (153 atoms): 2,179 s on 16 vCPUs (Intel Xeon)."]}